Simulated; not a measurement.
{"formula": "PaSe2BrCl", "space_group": "P-1", "property": "orbital make-up of the electronic states", "method": {"name": "r²SCAN+rVV10, with Löwdin's projections of the states", "program": "our DFT code", "known_error": "In our tests on 61 crystals, our DFT code and VASP agreed within 0.05 eV on a centre and 1 point on a share nine times in ten, but another choice of orbitals often changes a share by 10 to 60% of itself, and typically moves a centre by 0.1 eV, or by 0.3 for an early metal's d and 0.7 for a metal's p."}, "notes": ["Our DFT code projects the states on free atoms' orbitals, made orthogonal by Löwdin's method, and our own script averages over energy, so counts and shares are approximate.", "A shell's centre is the mean energy of the middle 80% of its filled states, over all its element's atoms, and its marks are the means around their 10% and 90% points. Its count includes its share of the bonds, so a formally empty shell has one too.", "Energies are from the valence-band top, and states are counted down to −12 eV, or −17 for Pa 6d, Se 4p, Br 4p and Cl 3p. A shell may have gaps between its marks, so its centre is a mean and needn't be a level. Weight in a distant band can pull a mark far out, and the centre too.", "In reality the 5f states of Pa are much changed by spin–orbit coupling and by correlation, which are left out, so their figures are only a rough guide.", "The shares of the highest filled and the lowest empty state are means over any states that are degenerate with them. Those within 0.3 eV can differ, since a flatter band nearby can outweigh that state.", "The rest of the states lies in shells that aren't named, such as most elements' outer s, or in no orbital, as between the atoms. Most metals' empty p shells aren't projected on, so their neighbours' counts and shares take in part of that weight.", "The d shell of Pa is wide enough to take in part of the neighbours' states, so its weight in the filled states can be too high.", "These states are calculated without spin–orbit coupling, which would split Br 4p and Se 4p.", "The remaining notes are on the crystal's structure and ground state.", "Few compounds of Pa have been made, so a missing competing phase is likelier than usual.", "A partly filled 5f shell has several states in r²SCAN, and a calculation can end in one that is up to 0.1 eV per atom above the lowest, with another gap and another ranking of the magnetic orders.", "r²SCAN puts the filled 5f levels of protactinium too high and the empty ones too low, so the real gap may be much wider than r²SCAN's, as it was by 1.5 to 2 eV in our tests of three dioxides.", "r²SCAN+rVV10 can choose the wrong magnetic order, or give one to a crystal that really has none."], "caution": "The crystal's structure or ground state is in some doubt; see the notes after the results.", "values": {"filled_shells": {"Pa 6d": {"electrons_per_atom": 2.4, "centre_eV": null, "lower_mark_eV": null, "upper_mark_eV": -2.2}, "Pa 5f": {"electrons_per_atom": 1.8, "centre_eV": -1.52, "lower_mark_eV": -4.4, "upper_mark_eV": -0.1}, "Se 4p": {"electrons_per_atom": 4.1, "centre_eV": -3.54, "lower_mark_eV": -5.8, "upper_mark_eV": -1.8}, "Br 4p": {"electrons_per_atom": 5.2, "centre_eV": -4.09, "lower_mark_eV": -5.4, "upper_mark_eV": -3.0}, "Cl 3p": {"electrons_per_atom": 5.2, "centre_eV": -4.9, "lower_mark_eV": -5.8, "upper_mark_eV": -3.6}}, "shares_within_0.3_eV_of_the_valence_band_top_percent": {"Pa 5f": 90, "Se 4p": 4, "Pa 6d": 2, "Br 4p": 2, "Cl 3p": 1, "the rest": 1}, "shares_within_0.3_eV_of_the_conduction_band_bottom_percent": {"Pa 5f": 81, "Se 4p": 8, "Pa 6d": 7, "Cl 3p": 1, "Br 4p": 1, "the rest": 2}, "shares_of_the_highest_filled_state_percent": {"Pa 5f": 91, "Br 4p": 3, "Se 4p": 3, "Pa 6d": 2, "Cl 3p": 1, "the rest": 1}, "shares_of_the_lowest_empty_state_percent": {"Pa 5f": 78, "Se 4p": 14, "Pa 6d": 6, "the rest": 2}, "other_spins_edge_below_the_valence_band_top_eV": 1.53, "other_spins_edge_above_the_conduction_band_bottom_eV": 0.37, "top_and_bottom_have_opposite_spins": false}, "structure": {"cell": {"a": 6.998, "b": 7.358, "c": 7.418, "alpha": 66.61, "beta": 67.99, "gamma": 61.93}, "sites": [["Pa", "2i", 0.1335, 0.2117, 0.5044], ["Se", "2i", 0.0634, 0.5976, 0.1627], ["Se", "2i", 0.2616, 0.4635, 0.6297], ["Br", "2i", 0.4122, 0.8433, 0.7597], ["Cl", "2i", 0.1697, 0.9836, 0.2656]], "relaxed_in": "r²SCAN+rVV10", "starting_structure": "a calculated one from the Open Quantum Materials Database"}, "ground_state": {"method": "r²SCAN+rVV10", "program": "our DFT code", "energy_above_hull_meV_per_atom": 39, "magnetic_order": "ferromagnetic", "kind_of_order_is_decided_in_this_method": false}, "notes_on_the_results": {"notes": ["Part of Pa 6d lies far down, among the s bands, which pull its lower mark down to −15.3 eV, and can pull its centre too, which comes out at −5.75 eV, so neither is given as a value.", "The remaining notes are on the crystal's structure and ground state.", "The ground state's moments on protactinium are the spins alone, without the orbital moments that spin–orbit coupling brings. The real moments on protactinium, and their order, may be quite different, or they may vanish.", "The magnetic order is undecided, since the lowest states are too close to rank with confidence."]}, "run_times": {"this_property": ["Our DFT code, r²SCAN+rVV10 single point with density of states (10 atoms, 5×5×5 k-mesh, 9×9×9 k-mesh for the density of states, spin-polarised): 95 s on 16 vCPUs (AMD EPYC)."]}}